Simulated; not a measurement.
{"formula": "Bi2S3", "space_group": "Pnma", "property": "the gap and the moments in a hybrid functional", "method": {"name": "a hybrid functional, starting from the crystal as relaxed in r²SCAN+rVV10", "program": "dft", "settings": {"hybrid": "B3LYP"}, "run_in": "B3LYP", "as_run": ["The DFT code calculated the crystal as relaxed in r²SCAN+rVV10, with no atom moved, in B3LYP, which has 20% exact exchange at every range, with parameters fitted to molecules."], "in_general": "Bands and any moments are made self-consistent in the hybrid from the ground state's magnetic order, with atoms held and without spin–orbit coupling. The less a crystal screens, the more exact exchange it needs. In our tests against 125 nonmagnetic solids' measured gaps, HSE06 was mostly nearer where PBE0 gave under 5 eV, which averaged 0.5 too wide. PBE0 was nearer above. Beyond 6.5 eV both fell short. The DFT code gives the levels and the moments, and our own scripts find the band edges among them.", "caveats": ["Spin–orbit coupling, which is left out, may narrow this gap. In our tests on 266 insulators with bismuth, pooled over methods from PBE and r²SCAN to hybrids and G₀W₀, it took 0.45 eV off the gap in the median, and up to 1.7."]}, "notes": ["The DFT code calculated the crystal as relaxed in r²SCAN+rVV10, with no atom moved, in B3LYP, which has 20% exact exchange at every range, with parameters fitted to molecules."], "structure": {"cell": {"a": 11.361, "b": 3.987, "c": 11.076}, "sites": [["Bi", "4c", 0.0132, 0.25, 0.1742], ["Bi", "4c", 0.3393, 0.25, 0.9672], ["S", "4c", 0.0491, 0.25, 0.6286], ["S", "4c", 0.2141, 0.25, 0.3067], ["S", "4c", 0.3784, 0.25, 0.5573]], "relaxed_in": "r²SCAN+rVV10", "starting_structure": "a measured one from the Crystallography Open Database"}, "values": {"band_gap_by_B3LYP_in_eV": 2.37}, "notes_on_the_results": {"notes": ["Band gap (B3LYP): 2.37 eV, indirect, from a point near k = (0.33, 0, 0) to a point near k = (0, 0, 0.18). At their nearest, the two edges' k-points lie 0.21 Å⁻¹ apart. The least direct gap is 2.41 eV, at a point near k = (0, 0, 0.18). Spin–orbit coupling, which is left out, may narrow this gap. In our tests on 266 insulators with bismuth, pooled over methods from PBE and r²SCAN to hybrids and G₀W₀, it took 0.45 eV off the gap in the median, and up to 1.7. r²SCAN+rVV10's own gap is 1.60 eV, from a point near k = (0.33, 0, 0) to Γ, and its least direct gap is 1.64 eV. Here k is in the reciprocal axes of the conventional cell."]}, "run_times": {"this_calculation": ["B3LYP single point with band energies (20 atoms, 24 k-points, bands at 8 k-points): 95 s on 32 vCPUs (AMD EPYC)."]}}